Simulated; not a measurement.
{"material": "amorphous SiO₂/largely crystalline HfO₂ with an oxide layer of 50% Ca and 50% Ce, at 10.9×10¹⁴ cations/cm²", "family": "thinner and thicker dipole layers between amorphous silica and largely crystalline hafnia", "design": {"dopant": "Ca", "codopant": "Ce", "share": 50, "cations": 12}, "added_cations_1e14_per_cm2": {"Ca": 5.44, "Ce": 5.44}, "method": "Learned potentials made this structure. NEP89 quenched the two films, and PET-MAD relaxed them, and then, with every mass set to 25 u, melted the middle of the stack at 5000 K, held it at 3200 K for 4.5 ps, cooled it to 1400 K in 9 ps and then to 100 K, and relaxed it. r²SCAN at 500 eV (PAW, Γ point, dipole correction) then relaxed it for up to 12 steps, towards 0.12 eV/Å. Atoms tagged 0 stayed where the potentials put them, and those tagged 2 moved as one body. The undoped stacks' and crystalline oxides' values were calculated beforehand in the DFT code, with the same PAW files. A threshold shift is the vacuum step of a blank, which is the same stack with a layer of HfO₂, less this stack's. The blank's layer has as many cations as this one. What HSE06 adds to the blank is taken from a blank with eight. No cell was tested for whether bonds still join the silica to the hafnia.", "check_against_measurements": "At this dose the method failed its check. With La, Al and Y, mean shifts from the blank were 0.37 V off, where predicting no shift gives 0.29, though the three came out in the measured order. From the stack with no layer, which wasn't the check's zero, they were 0.20 V off. The measured values were interpolated or scaled from other doses, and the other elements and quantities are unchecked at this one. No measured shift was compared for Ca. No measured shift was compared for Ce.", "limits": "There is no silicon channel, gate metal or fixed charge, and the layer was put at the interface by hand. The potentials have no explicit long-range electrostatics. PET-MAD's energies favour large dipoles more than r²SCAN's do, so it probably exaggerates differences between layers. The slab's free faces can set its gap. The melt's height is fixed by an assumed volume for each oxide, which the added thickness mostly repeats.", "note": "This is one small glass. Its step scatters from glass to glass by 0.6 to 1.2 V, depending on the layer, so only the mean of many is a prediction. A state's shares are as the DFT code divides it among the atoms, and another division would give other shares.", "zero_of_the_shifts": "The blank only adds HfO₂ to HfO₂, which should shift nothing, yet its vacuum step lies 0.41 ± 0.05 V from that of the stack with no layer, for an unknown cause. So the zero of these shifts is unsure by about that much, and those from the blank were mostly more negative than the measured ones.", "threshold_shift_of_all_cells_V": {"mean": -0.842, "standard_error": 0.06, "cells": 122, "mean_from_the_stack_with_no_layer": -0.416}, "r2SCAN": {"vacuum_step_hafnia_less_silica_eV": -0.961, "slab_gap_eV": 1.605, "highest_filled_state_shares": {"O": 0.93, "Si": 0.01, "Hf": 0.02, "Ca": 0.01, "Ce": 0.03}, "lowest_empty_state_shares": {"O": 0.04, "Si": 0.0, "Hf": 0.0, "Ca": 0.0, "Ce": 0.96}, "threshold_shift_V": -0.843, "largest_force_left_eV_per_angstrom": 0.074, "dopants": {"Ca": {"effective_coordination_number": 4.67, "oxygen_bond_angstrom": 2.352, "share_of_its_oxygens_on_Si": 0.67, "share_of_its_oxygens_on_Hf": 0.17}, "Ce": {"effective_coordination_number": 4.84, "oxygen_bond_angstrom": 2.227, "share_of_its_oxygens_on_Si": 0.54, "share_of_its_oxygens_on_Hf": 0.42}}, "Si_O_Si_bridges": 37, "oxygens_on_one_Si": 22, "O_O_bonds": 0}, "structure_from_the_learned_potentials": {"cell_angstrom": [10.5, 10.5, 30.0], "elements": "O O Si O O O O O O Si Si O Si Si Si O O O Si O O O Si O O O Si Si O O Si O O O Si O Si O O Si O O O O O Si O Si O Si Si O O Si Si Si O O O O O Si O O O O Si Si O O O O Hf Hf O Hf O O Hf O Hf O O Hf Hf O Hf O Hf O O O O O O Hf O O O O O Hf O Hf O O Hf Hf O O Hf O O O O O O O O O Hf O O O O Hf O O Hf Hf Hf O O Hf O Hf Hf O O O O O Hf O Ca Ca O O O O O Ce O O Ce O O O O O Ce Ca Ce Ce Ca O O O O Ca O Ce O Ca", "tags": "100001000111110101000100000111101001000111011101100111001001000100101010111212121111222121222211111122111121212122212122121122121111222222221122111111111111111111111111111111", "positions_angstrom": [[3.841, 5.246, 12.567], [2.27, 1.735, 8.191], [4.449, 5.534, 5.994], [8.019, 7.15, 5.001], [8.524, 3.012, 6.226], [9.404, 5.128, 10.838], [5.318, 6.712, 5.253], [0.569, 9.319, 8.441], [6.514, 10.289, 7.491], [2.8, 0.746, 9.403], [5.672, 8.866, 11.177], [5.785, 8.658, 9.542], [0.39, 4.835, 18.036], [4.434, 0.852, 12.63], [6.81, 8.898, 8.309], [9.393, 5.133, 18.59], [5.598, 1.404, 5.628], [8.333, 9.027, 8.932], [6.651, 0.181, 5.893], [6.735, 7.722, 7.199], [9.37, 0.597, 7.645], [4.846, 2.394, 12.083], [8.494, 4.187, 7.338], [1.124, 5.967, 8.117], [9.398, 8.479, 6.692], [2.342, 7.92, 6.97], [1.857, 1.486, 6.603], [9.196, 3.895, 11.914], [4.172, 1.531, 9.825], [4.998, 7.558, 11.821], [6.891, 3.049, 16.62], [7.057, 4.287, 8.039], [9.021, 6.389, 15.361], [2.818, 5.676, 5.9], [5.484, 4.293, 8.383], [1.362, 2.775, 14.615], [4.62, 2.615, 6.126], [8.17, 0.663, 5.456], [8.886, 5.684, 6.922], [8.221, 8.883, 12.869], [8.044, 6.807, 19.729], [8.38, 7.217, 12.962], [1.88, 10.378, 6.372], [7.19, 9.17, 11.656], [1.533, 5.9, 10.964], [0.235, 6.422, 15.359], [4.791, 5.529, 7.589], [4.185, 2.915, 10.649], [9.702, 9.388, 12.586], [1.972, 9.331, 7.605], [1.638, 6.504, 6.65], [0.212, 3.211, 11.903], [0.52, 3.223, 18.119], [8.223, 5.94, 13.974], [9.27, 1.555, 6.322], [6.573, 7.714, 5.579], [5.097, 4.174, 9.961], [0.367, 1.914, 6.044], [4.869, 4.063, 5.394], [2.733, 3.568, 10.781], [4.868, 2.918, 7.728], [9.285, 6.987, 6.04], [3.149, 9.836, 8.597], [8.01, 2.865, 11.852], [9.59, 3.572, 8.366], [6.321, 9.27, 5.106], [5.955, 9.868, 14.725], [9.541, 9.507, 7.948], [1.78, 0.536, 10.578], [3.066, 2.214, 5.806], [0.746, 6.084, 13.862], [0.346, 6.641, 5.648], [4.749, 4.771, 20.773], [8.57, 4.919, 20.659], [8.226, 3.118, 15.689], [3.131, 0.847, 23.462], [5.551, 3.003, 15.693], [8.381, 9.938, 22.983], [4.944, 9.734, 20.842], [6.63, 7.533, 24.996], [8.131, 10.23, 17.289], [3.354, 2.658, 17.612], [9.546, 1.11, 18.017], [3.408, 2.0, 19.408], [10.131, 6.094, 23.473], [3.127, 4.72, 24.947], [8.384, 3.43, 24.569], [6.406, 0.726, 21.398], [4.882, 8.681, 24.567], [4.843, 8.406, 19.166], [1.382, 7.21, 23.181], [4.88, 1.965, 23.176], [4.881, 7.212, 23.178], [3.129, 9.971, 24.93], [10.185, 0.428, 21.182], [6.682, 1.654, 19.641], [10.416, 3.568, 20.833], [6.505, 8.492, 21.316], [2.892, 3.548, 20.648], [1.552, 1.042, 19.464], [10.129, 7.532, 24.996], [3.131, 6.094, 23.473], [3.25, 0.678, 21.34], [10.162, 1.928, 19.701], [6.747, 4.418, 17.541], [5.249, 3.08, 19.85], [6.63, 6.097, 23.47], [1.595, 10.043, 20.851], [10.135, 2.28, 24.99], [3.081, 6.054, 21.332], [8.381, 8.684, 24.568], [0.561, 5.265, 16.475], [8.386, 4.689, 22.99], [1.385, 1.964, 23.171], [1.376, 9.936, 22.983], [7.012, 1.749, 17.61], [6.633, 9.976, 24.939], [1.473, 5.65, 18.983], [4.886, 9.937, 22.984], [10.136, 4.722, 24.947], [5.019, 8.505, 17.119], [3.131, 2.277, 24.996], [6.638, 5.333, 21.279], [7.714, 10.326, 19.348], [4.876, 4.686, 22.99], [4.88, 3.43, 24.571], [10.143, 6.057, 21.367], [6.631, 4.723, 24.941], [1.397, 4.863, 20.928], [1.034, 9.114, 17.282], [3.086, 7.407, 19.437], [2.974, 8.188, 17.471], [8.38, 7.213, 23.179], [10.133, 0.845, 23.463], [6.631, 2.283, 24.992], [1.381, 8.68, 24.567], [6.631, 0.847, 23.464], [3.133, 7.53, 24.999], [10.13, 9.974, 24.938], [8.382, 1.964, 23.176], [5.576, 0.692, 13.843], [4.329, 5.774, 19.118], [1.384, 3.429, 24.569], [1.381, 4.685, 22.988], [0.77, 0.824, 12.405], [10.439, 7.113, 11.865], [4.744, 8.78, 14.834], [5.413, 6.699, 16.488], [7.046, 8.391, 17.576], [1.441, 0.355, 16.439], [3.349, 5.234, 15.039], [4.669, 6.486, 14.132], [7.366, 9.253, 14.217], [6.069, 10.234, 16.296], [10.284, 2.008, 16.108], [2.998, 0.925, 13.3], [4.757, 10.154, 11.591], [4.845, 0.552, 19.229], [3.172, 8.668, 21.041], [9.07, 0.45, 15.608], [0.654, 4.423, 9.637], [3.267, 1.625, 15.617], [7.695, 6.41, 17.604], [8.346, 8.775, 20.742], [6.77, 3.054, 13.668], [6.696, 5.506, 14.15], [8.212, 2.898, 20.048], [0.782, 7.842, 15.784], [1.27, 8.687, 19.373], [3.725, 6.143, 10.563], [9.015, 4.681, 13.371], [2.03, 4.285, 13.198], [9.581, 8.886, 17.676], [4.382, 4.632, 17.091]]}, "structure_after_r2SCAN": {"cell_angstrom": [10.5, 10.5, 30.0], "elements": "O O Si O O O O O O Si Si O Si Si Si O O O Si O O O Si O O O Si Si O O Si O O O Si O Si O O Si O O O O O Si O Si O Si Si O O Si Si Si O O O O O Si O O O O Si Si O O O O Hf Hf O Hf O O Hf O Hf O O Hf Hf O Hf O Hf O O O O O O Hf O O O O O Hf O Hf O O Hf Hf O O Hf O O O O O O O O O Hf O O O O Hf O O Hf Hf Hf O O Hf O Hf Hf O O O O O Hf O Ca Ca O O O O O Ce O O Ce O O O O O Ce Ca Ce Ce Ca O O O O Ca O Ce O Ca", "tags": "100001000111110101000100000111101001000111011101100111001001000100101010111212121111222121222211111122111121212122212122121122121111222222221122111111111111111111111111111111", "positions_angstrom": [[3.932, 5.335, 12.523], [2.27, 1.735, 8.191], [4.449, 5.534, 5.994], [8.019, 7.15, 5.001], [8.524, 3.012, 6.226], [9.418, 5.317, 10.72], [5.318, 6.712, 5.253], [0.569, 9.319, 8.441], [6.514, 10.289, 7.491], [2.804, 0.757, 9.405], [5.66, 9.01, 11.154], [5.776, 8.695, 9.538], [0.308, 5.251, 17.874], [4.441, 0.97, 12.594], [6.81, 8.898, 8.309], [9.322, 5.602, 18.426], [5.598, 1.404, 5.628], [8.337, 9.013, 8.933], [6.651, 0.181, 5.893], [6.735, 7.722, 7.199], [9.37, 0.597, 7.645], [4.798, 2.515, 12.038], [8.494, 4.187, 7.338], [1.124, 5.967, 8.117], [9.398, 8.479, 6.692], [2.342, 7.92, 6.97], [1.857, 1.486, 6.603], [9.147, 4.112, 11.821], [4.15, 1.594, 9.807], [5.015, 7.697, 11.82], [6.821, 3.446, 16.484], [7.057, 4.287, 8.039], [8.991, 6.718, 15.204], [2.818, 5.676, 5.9], [5.484, 4.293, 8.383], [1.342, 3.053, 14.429], [4.62, 2.615, 6.126], [8.17, 0.663, 5.456], [8.886, 5.684, 6.922], [8.225, 9.077, 12.8], [7.936, 7.21, 19.601], [8.38, 7.409, 12.767], [1.88, 10.378, 6.372], [7.155, 9.41, 11.627], [1.586, 5.992, 11.045], [0.193, 6.819, 15.197], [4.791, 5.529, 7.589], [4.126, 2.986, 10.616], [9.695, 9.61, 12.522], [1.972, 9.331, 7.605], [1.638, 6.504, 6.65], [0.123, 3.354, 11.786], [0.354, 3.633, 17.941], [8.236, 6.171, 13.834], [9.27, 1.555, 6.322], [6.573, 7.714, 5.579], [5.059, 4.227, 9.945], [0.367, 1.914, 6.044], [4.869, 4.063, 5.394], [2.672, 3.625, 10.741], [4.868, 2.918, 7.728], [9.285, 6.987, 6.04], [3.149, 9.836, 8.597], [7.886, 3.181, 11.749], [9.59, 3.572, 8.366], [6.321, 9.27, 5.106], [5.985, 10.084, 14.611], [9.541, 9.507, 7.948], [1.794, 0.559, 10.592], [3.066, 2.214, 5.806], [0.71, 6.461, 13.709], [0.346, 6.641, 5.648], [4.639, 5.234, 20.633], [8.46, 5.351, 20.53], [8.147, 3.5, 15.542], [3.012, 1.314, 23.319], [5.461, 3.365, 15.577], [8.262, 10.406, 22.84], [4.8, 10.204, 20.704], [6.511, 8.001, 24.854], [8.042, 10.589, 17.164], [3.204, 3.104, 17.498], [9.504, 1.418, 17.866], [3.295, 2.468, 19.302], [10.012, 6.562, 23.33], [3.008, 5.188, 24.804], [8.265, 3.897, 24.427], [6.302, 1.17, 21.242], [4.763, 9.149, 24.424], [4.673, 8.893, 19.026], [1.263, 7.678, 23.038], [4.76, 2.433, 23.034], [4.762, 7.68, 23.036], [3.01, 10.438, 24.787], [10.064, 0.876, 21.033], [6.559, 2.108, 19.488], [10.323, 4.0, 20.668], [6.352, 8.927, 21.167], [2.803, 4.013, 20.544], [1.438, 1.523, 19.346], [10.01, 8.0, 24.853], [3.012, 6.561, 23.33], [3.138, 1.14, 21.193], [10.029, 2.354, 19.547], [6.69, 4.82, 17.392], [5.151, 3.557, 19.683], [6.511, 6.564, 23.327], [1.477, 10.512, 20.71], [10.016, 2.748, 24.847], [2.957, 6.53, 21.176], [8.262, 9.152, 24.425], [0.541, 5.683, 16.322], [8.267, 5.156, 22.847], [1.266, 2.432, 23.028], [1.257, 10.404, 22.84], [6.946, 2.139, 17.466], [6.514, 10.444, 24.796], [1.387, 6.045, 18.832], [4.767, 10.405, 22.841], [10.017, 5.19, 24.805], [4.91, 8.846, 16.98], [3.012, 2.744, 24.854], [6.53, 5.768, 21.138], [7.643, 10.771, 19.221], [4.758, 5.154, 22.848], [4.761, 3.897, 24.429], [10.036, 6.501, 21.224], [6.512, 5.191, 24.798], [1.282, 5.311, 20.798], [0.928, 9.492, 17.124], [2.961, 7.857, 19.327], [2.856, 8.556, 17.305], [8.26, 7.681, 23.036], [10.014, 1.313, 23.32], [6.512, 2.75, 24.85], [1.262, 9.148, 24.425], [6.512, 1.315, 23.322], [3.014, 7.998, 24.856], [10.011, 10.442, 24.795], [8.263, 2.432, 23.034], [5.708, 0.885, 13.672], [4.247, 6.247, 18.98], [1.265, 3.896, 24.426], [1.262, 5.152, 22.845], [0.822, 1.001, 12.432], [10.44, 7.351, 11.655], [4.734, 9.048, 14.678], [5.359, 7.05, 16.345], [6.903, 8.774, 17.564], [1.345, 0.725, 16.295], [3.219, 5.612, 14.929], [4.681, 6.729, 14.04], [7.383, 9.359, 14.19], [6.01, 10.549, 16.16], [10.177, 2.37, 15.964], [3.045, 1.021, 13.336], [4.693, 10.261, 11.54], [4.732, 1.025, 19.092], [3.034, 9.131, 20.922], [8.918, 0.832, 15.455], [0.654, 4.448, 9.637], [3.194, 1.99, 15.552], [7.644, 6.838, 17.464], [8.187, 9.223, 20.624], [6.64, 3.292, 13.546], [6.71, 5.754, 14.037], [8.104, 3.346, 19.874], [0.696, 8.265, 15.585], [1.155, 9.159, 19.214], [3.77, 6.261, 10.539], [9.077, 4.919, 13.274], [1.959, 4.631, 13.107], [9.447, 9.175, 17.454], [4.293, 5.024, 17.011]]}, "run_times": ["melt and quench of 2 cells with the learned potential PET-MAD, 64 runs (174 atoms): 2,897 to 6,172 s each on 4 vCPUs (AMD EPYC, Intel Xeon).", "r²SCAN relaxation, 128 runs (174 atoms): 492 to 6,508 s each on 16 vCPUs (AMD EPYC, Intel Xeon).", "HSE06 single point, 3 runs (174 atoms): 1,021 to 1,399 s each on 16 vCPUs (Intel Xeon)."]}